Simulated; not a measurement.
{"formula": "Li2Mo(PO4)2", "space_group": "Cc", "property": "effective masses", "method": {"name": "r²SCAN+U without spin–orbit coupling or phonons, as the bare bands' conductivity masses, averaged over each edge's carriers at 300 K", "program": "The DFT code and BoltzTraP2 26.3.1"}, "notes": ["A carrier's mass is the harmonic mean over directions.", "The distance to the next band is the least at one k-point, among the states within 0.1 eV of the edge.", "A density-of-states mass is that of one band with both spins which would hold as many carriers.", "The moments are held in their order, which a real crystal may have lost at 300 K. Another order, even of nearly the same energy, can halve or double a heavy mass.", "Values are capped at 50 mₑ. A heavier mass is only rough, and the interpolation's noise can make it far too light.", "These masses can depend strongly on the U, and with the same U two codes differed by a quarter in one of our tests. Real carriers in such a crystal may hop as small polarons, which are left out.", "Coordinates of k are in the reciprocal axes of the conventional cell.", "The remaining notes are on the crystal's structure and ground state.", "The gap in r²SCAN+U may be too narrow, but a U on Mo or W can also open a gap in a crystal that is really a metal.", "r²SCAN+U can choose the wrong magnetic order, or give one to a crystal that really has none."], "caution": "Some of these results are doubtful; see the notes after them.", "structure": {"cell": {"a": 8.968, "b": 4.825, "c": 15.644, "beta": 98.19}, "sites": [["Li", "4a", 0, 0.1678, 0], ["Li", "4a", 0.1806, 0.2181, 0.3857], ["Mo", "4a", 0.1341, 0.2879, 0.1943], ["P", "4a", 0.2819, 0.1905, 0.5863], ["P", "4a", 0.4891, 0.267, 0.3022], ["O", "4a", 0.0266, 0.0455, 0.729], ["O", "4a", 0.0392, 0.0994, 0.8888], ["O", "4a", 0.0781, 0.4893, 0.2971], ["O", "4a", 0.1747, 0.0624, 0.0891], ["O", "4a", 0.2442, 0.3986, 0.6545], ["O", "4a", 0.2692, 0.3128, 0.4969], ["O", "4a", 0.3204, 0.1908, 0.2882], ["O", "4a", 0.446, 0.0911, 0.6109]], "relaxed_in": "r²SCAN+U (U = 2.7 eV on Mo)", "starting_structure": "a calculated one from the Alexandria database"}, "values": {"electron_mass_mₑ": 17, "electron_masses_by_direction_mₑ": {"along b": 6.2, "along a": "over 50", "normal to the ab plane": "over 50"}, "electron_density_of_states_mass_mₑ": 11, "effective_density_of_conduction_states_at_300_K_per_cm3": 9.8e+20, "conduction_bottom_at": "zone-boundary point k = (1, 0, 0)", "distance_to_the_next_conduction_band_of_its_spin_eV": 0.0, "distance_to_the_conduction_bottom_of_the_other_spin_eV": 1.18, "hole_mass_mₑ": 4.5, "hole_masses_by_direction_mₑ": {"along a": 2.5, "along b": 3.6, "normal to the ab plane": "over 50"}, "hole_density_of_states_mass_mₑ": 4.3, "effective_density_of_valence_states_at_300_K_per_cm3": 2.2e+20, "valence_top_at": "zone-boundary point k = (1, 0, 0)", "distance_to_the_next_valence_band_of_its_spin_eV": 0.0, "distance_to_the_valence_top_of_the_other_spin_eV": 1.43}, "ground_state": {"method": "r²SCAN+U", "program": "dft", "energy_above_hull_meV_per_atom": 24, "magnetic_order": "ferromagnetic", "kind_of_order_is_decided_in_this_method": false}, "notes_on_the_results": {"notes": ["Electrons, whose edge lies at the zone-boundary point k = (1, 0, 0): 6.15 mₑ along b, 110 along a and 1400 normal to the ab plane, with a harmonic mean of 17.4. Their density-of-states mass, that of one band with both spins which would hold as many carriers as all their valleys do, is 11.5 mₑ. At the edge's own wavevector, the next band of its spin lies 0.01 eV higher. Among the states within 0.1 eV of the edge, that vertical distance falls to zero. The other spin's edge lies about 1.18 eV higher.", "Holes, whose edge lies at the zone-boundary point k = (1, 0, 0): 2.52 mₑ along a, 3.65 along b and over 580 normal to the ab plane, with a harmonic mean of 4.46. Their density-of-states mass, that of one band with both spins which would hold as many carriers as all their valleys do, is 4.26 mₑ. At the edge's own wavevector, the next band of its spin lies 0.01 eV lower. Among the states within 0.1 eV of the edge, that vertical distance falls to zero. The other spin's edge lies about 1.43 eV lower.", "The remaining notes are on the crystal's structure and ground state.", "The magnetic order is undecided, since the lowest states are too close to rank with confidence."], "on_the_method": {"known_error": "We have no test on magnets or on bands as narrow as its electrons' and holes', whose masses depend strongly on the functional and the U, and whose real carriers often hop as small polarons."}}, "run_times": {"this_property": ["r²SCAN+U single point with band energies, 5 runs (26 atoms, 120 k-points, spin-polarised): from 86 s (bands at 58 k-points) to 3.6 min (bands at 320 k-points) on 16 vCPUs (Intel Xeon), summing to 13 min.", "BoltzTraP2, band interpolation and Boltzmann transport (26 atoms, 6 bands, 405 irreducible k-points): 5 s on 4 vCPUs (AMD EPYC).", "Together these used 3.5 vCPU-hours."]}}